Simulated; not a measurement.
{"formula": "C12H8CoN10", "space_group": "C2/m", "property": "lattice thermal conductivity", "of": {"temperature_K": 300}, "method": {"name": "harmonic phonons by finite displacements in r²SCAN+rVV10", "program": "Our DFT code for the forces and phonopy 4.13 for the interpolation, with our own scripts for the force constants and sums", "known_error": "In our tests of r²SCAN, 11 of 136 crystals with a measured structure had an imaginary mode, and in 7 crystals whose lowest mode was at 20i to 73i cm⁻¹, VASP's lay within 9 cm⁻¹ of it."}, "notes": ["The remaining notes are on the crystal's structure and ground state.", "Without a U, the gap in r²SCAN+rVV10 of a compound with moments on an open d shell can be several times too narrow.", "r²SCAN+rVV10 can choose the wrong magnetic order, or give one to a crystal that really has none."], "caution": "Some of these results are doubtful; see the notes after them.", "structure": {"cell": {"a": 16.27, "b": 7.301, "c": 6.175, "beta": 106.2}, "sites": [["Co", "2a", 0, 0, 0], ["C", "4i", 0.1244, 0, 0.7566], ["C", "4i", 0.2054, 0, 0.7232], ["C", "4i", 0.2576, 0, 0.1212], ["C", "4i", 0.2747, 0, 0.9126], ["C", "8j", 0.0546, 0.3459, 0.3106], ["N", "4i", 0.1131, 0, 0.9631], ["N", "4i", 0.179, 0, 0.146], ["N", "4i", 0.4162, 0, 0.5935], ["N", "8j", 0.0332, 0.201, 0.2366], ["H", "4i", 0.0671, 0, 0.6174], ["H", "4i", 0.2106, 0, 0.5519], ["H", "4i", 0.3087, 0, 0.2777], ["H", "4i", 0.34, 0, 0.9028]], "relaxed_in": "r²SCAN+rVV10", "starting_structure": "a measured one from the Crystallography Open Database"}, "values": {"conductivity_W_per_m_K": null}, "ground_state": {"method": "r²SCAN+rVV10", "program": "our DFT code", "energy_above_hull_meV_per_atom": 331, "magnetic_order": "ferromagnetic"}, "notes_on_the_results": {"notes": ["No conductivity was calculated, since the Boltzmann equation needs every phonon to be real.", "There are imaginary modes at 6 of the 6 wavevectors that were calculated. The lowest calculated mode is 158i cm⁻¹ at Γ. It has 76% of its kinetic energy on N and 24% on C. N moves furthest. So the crystal would distort at 0 K, unless zero-point motion prevents it. Heat can make such a structure stable, which harmonic phonons can't show.", "The remaining notes are on the crystal's structure and ground state.", "Its volume ends 7% smaller than in the measured structure from which it began. The calculation leaves out thermal and zero-point expansion.", "An atom of Co has a shortest bond of 1.92 Å, against 2.11 in the starting structure. So it may have ended in a lower spin state than the real crystal's, and then the structure, moments and gap aren't the real one's."]}, "run_times": {"this_property": ["Our DFT code, r²SCAN+rVV10 single point, 247 runs (spin-polarised): from 22 s (31 atoms, 72 k-points) to 2.1 min (62 atoms, 36 k-points) on 16 vCPUs, summing to 3.9 h.", "Our DFT code, PBEsol+U single point, 2 runs (31 atoms, 30 k-points, spin-polarised): 21 to 34 s each on 4 vCPUs (AMD EPYC).", "Our DFT code, PBEsol+U search for the lowest filling of the orbitals (31 atoms, 9 k-points, spin-polarised, light settings): 20 s on 4 vCPUs (AMD EPYC).", "Our DFT code, PBEsol+U relaxation, 3 runs (31 atoms, spin-polarised): from 9 s (24 k-points, 2 steps) to 34 s (30 k-points, 12 steps) on 16 vCPUs (AMD EPYC), summing to 64 s.", "Our DFT code, PBEsol+U single point with band energies, 3 runs (31 atoms, 120 k-points, spin-polarised): from 15 s (bands at 15 k-points) to 29 s (bands at 80 k-points) on 16 vCPUs (AMD EPYC), summing to 62 s.", "Our DFT code, PBEsol+U DFPT permittivity and Born charges with their ground state (31 atoms, 48 k-points, further k-points of its own for the field's response, spin-polarised): 65 s on 16 vCPUs (AMD EPYC).", "phonopy, phonon spectrum and thermal properties from given force constants (31 atoms): 18 s on 4 vCPUs (AMD EPYC).", "phonopy, phonon density of states from given force constants (31 atoms): 7 s on 4 vCPUs (AMD EPYC).", "Together these used 63 vCPU-hours."]}}